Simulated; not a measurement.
{"formula": "BaMnF6", "space_group": "R-3", "property": "orbital make-up of the electronic states", "method": {"name": "r²SCAN+U (U = 1.7 eV on Mn), with Löwdin's projections of the states", "program": "our DFT code", "known_error": "In our tests on eleven compounds of Cr to Ni, VASP's U, which acts on other orbitals than our DFT code's, gave the d states 1 to 9 points more of the valence edge, in one made the lowest empty state another band's, and moved the d states' centre up by up to 0.4 eV and the anion's p down by up to 0.6 in the five where those were compared, while another choice of orbitals often changes a share by 10 to 60% of itself."}, "notes": ["Our DFT code projects the states on free atoms' orbitals, made orthogonal by Löwdin's method, and our own script averages over energy, so counts and shares are approximate.", "A shell's centre is the mean energy of the middle 80% of its filled states, over all its element's atoms, and its marks are the means around their 10% and 90% points. Its count includes its share of the bonds, so a formally empty shell has one too.", "What a shell has below the lowest energy that is counted, as in the 2s bands of N, O and F, is left out, so its count can be short.", "Energies are from the valence-band top, and states are counted down to −12 eV, or −17 for Ba 5p. A shell may have gaps between its marks, so its centre is a mean and needn't be a level. Weight in a distant band can pull a mark far out, and the centre too.", "The U lowers the filled states of the shell that it acts on and raises the empty ones, so these figures depend on its size.", "The shares of the highest filled and the lowest empty state are means over any states that are degenerate with them. Those within 0.3 eV can differ, since a flatter band nearby can outweigh that state.", "The rest of the states lies in shells that aren't named, such as most elements' outer s, or in no orbital, as between the atoms. Most metals' empty p shells aren't projected on, so their neighbours' counts and shares take in part of that weight.", "The empty d shell of Ba is projected on for the shares, and not for the counts.", "The d shell of Ba is wide enough to take in part of the neighbours' states, so its weight in the filled states can be too high.", "These states are calculated without spin–orbit coupling, which would split Ba 5p.", "The remaining notes are on the crystal's structure and ground state.", "In our tests on five chlorides and bromides, the gap in r²SCAN with a U was up to 1.5 eV too narrow. We have tested no fluoride, whose gap may be several eV too narrow.", "r²SCAN+U can choose the wrong magnetic order, or give one to a crystal that really has none."], "caution": "The crystal's structure or ground state is in some doubt; see the notes after the results.", "values": {"filled_shells": {"Ba 5p": {"electrons_per_atom": 6.0, "centre_eV": -8.86, "lower_mark_eV": -8.9, "upper_mark_eV": -8.1}, "Mn 3d": {"electrons_per_atom": 4.6, "centre_eV": -3.23, "lower_mark_eV": -4.5, "upper_mark_eV": -0.2}, "F 2p": {"electrons_per_atom": 5.6, "centre_eV": -1.79, "lower_mark_eV": -3.8, "upper_mark_eV": -0.5}}, "shares_within_0.3_eV_of_the_valence_band_top_percent": {"F 2p": 65, "Mn 3d": 33, "Ba 5d": 1, "the rest": 2}, "shares_within_0.3_eV_of_the_conduction_band_bottom_percent": {"Mn 3d": 58, "F 2p": 36, "Ba 5d": 1, "the rest": 4}, "shares_of_the_highest_filled_state_percent": {"F 2p": 65, "Mn 3d": 33, "the rest": 2}, "shares_of_the_lowest_empty_state_percent": {"Mn 3d": 60, "F 2p": 32, "Ba 5d": 3, "the rest": 5}, "other_spins_edge_below_the_valence_band_top_eV": 0.27, "other_spins_edge_above_the_conduction_band_bottom_eV": 0.67, "top_and_bottom_have_opposite_spins": false}, "structure": {"cell": {"a": 5.276, "c": 14.622}, "sites": [["Ba", "3a", 0, 0, 0], ["Mn", "3b", 0, 0, 0.5], ["F", "18f", 0.0196, 0.4491, 0.0947]], "relaxed_in": "r²SCAN+U (U = 1.7 eV on Mn)", "starting_structure": "a calculated one from the Alexandria database"}, "ground_state": {"method": "r²SCAN+U", "program": "our DFT code", "energy_above_hull_meV_per_atom": 50, "magnetic_order": "ferromagnetic", "kind_of_order_is_decided_in_this_method": false}, "notes_on_the_results": {"notes": ["The highest energy at which Ba 5p holds most of the states is −8.72 eV, and the next band begins 4.05 eV above that.", "The remaining notes are on the crystal's structure and ground state.", "The crystal lies 50 meV per atom above another structure of this formula, one built by analogy with a form of BaCrF₆, in space group R-3m.", "The magnetic order is undecided, since the lowest states are too close to rank with confidence.", "The gap depends on the order: in r²SCAN+U and on the same k-points, another state, with opposed spins and no net moment, has a gap that is 0.12 eV wider."]}, "run_times": {"this_property": ["Our DFT code, r²SCAN+U single point with density of states, 2 runs (8 atoms, 6×6×6 k-mesh, 13×13×13 k-mesh for the density of states, spin-polarised): 22 to 23 s each on 16 vCPUs (AMD EPYC).", "Of these, the runs added for the analysis of the shells (methods run: r²SCAN+U) used 5.9 vCPU-minutes.", "Of these, the runs added for the analysis of the band edges (methods run: r²SCAN+U) used 6.1 vCPU-minutes.", "A calculation may also rest on runs that weren't added for it."]}}